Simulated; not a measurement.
{"formula": "HfZr14Nb", "space_group": "Amm2", "property": "orbital make-up of the electronic states", "method": {"name": "r²SCAN, with Löwdin's projections of the states", "program": "our DFT code", "known_error": "In our tests on 61 crystals, our DFT code and VASP agreed within 0.05 eV on a centre and 1 point on a share nine times in ten, but another choice of orbitals often changes a share by 10 to 60% of itself, and typically moves a centre by 0.1 eV, or by 0.3 for an early metal's d and 0.7 for a metal's p."}, "notes": ["Our DFT code projects the states on free atoms' orbitals, made orthogonal by Löwdin's method, and our own script averages over energy, so counts and shares are approximate.", "A shell's centre is the mean energy of the middle 80% of its filled states, over all its element's atoms, and its marks are the means around their 10% and 90% points. Its count includes its share of the bonds, so a formally empty shell has one too.", "Energies are from the Fermi level, and states are counted down to −17 eV. A shell may have gaps between its marks, so its centre is a mean and needn't be a level. Weight in a distant band can pull a mark far out, and the centre too.", "Densities of states are of both spins, and are converged to about 5%, except beside narrow peaks and in dips. Those at the Fermi level are averaged over about 0.1 eV, so beside a steep edge they take in its tail.", "The rest of the states lies in shells that aren't named, such as most elements' outer s, or in no orbital, as between the atoms. Most metals' empty p shells aren't projected on, so their neighbours' counts and shares take in part of that weight.", "These states are calculated without spin–orbit coupling, which would split Hf 5d."], "caution": "The crystal's structure or ground state is in some doubt; see the notes after the results.", "structure": {"cell": {"a": 10.288, "b": 6.437, "c": 11.15}, "sites": [["Hf", "2a", 0, 0, 0], ["Zr", "2b", 0.5, 0, 0.0023], ["Zr", "2b", 0.5, 0, 0.5019], ["Zr", "4c", 0.2499, 0, 0.8358], ["Zr", "4c", 0.2465, 0, 0.3372], ["Zr", "4d", 0, 0.2526, 0.2526], ["Zr", "4e", 0.5, 0.2502, 0.7509], ["Zr", "8f", 0.2454, 0.247, 0.5839], ["Nb", "2a", 0, 0, 0.5005]], "relaxed_in": "r²SCAN", "starting_structure": "a calculated one from the Alexandria database"}, "values": {"filled_shells": {"Hf 5d": {"electrons_per_atom": 3.0, "centre_eV": -1.69, "lower_mark_eV": -3.0, "upper_mark_eV": -0.5}, "Zr 4d": {"electrons_per_atom": 3.1, "centre_eV": -1.62, "lower_mark_eV": -2.9, "upper_mark_eV": -0.5}, "Nb 4d": {"electrons_per_atom": 4.3, "centre_eV": -1.7, "lower_mark_eV": -3.0, "upper_mark_eV": -0.5}}, "states_at_the_fermi_level_per_eV_per_atom": 1.01, "mean_states_per_eV_per_atom_in_ranges_from_the_fermi_level": {"−1.5 to 0 eV": 1.12, "−0.3 to 0 eV": 0.71, "0 to 0.3 eV": 1.56, "0 to 1.5 eV": 1.63}, "shares_at_the_fermi_level_percent": {"Zr 4d": 77, "Nb 4d": 8, "Hf 5d": 5, "the rest": 10}, "states_at_the_fermi_level_per_eV_per_atom_of_its_element": {"Hf 5d": 0.77, "Zr 4d": 0.89, "Nb 4d": 1.31}}, "ground_state": {"method": "r²SCAN", "program": "our DFT code", "energy_above_hull_meV_per_atom": 60, "magnetic_order": "none"}, "notes_on_the_results": {"notes": ["Within 1.5 eV of the Fermi level the density of states, per eV and atom and averaged over about 0.1 eV, is highest (1.78) at +1.15 eV. Within 1.5 eV of the Fermi level it is lowest (0.54) at −0.40 eV.", "The remaining notes are on the crystal's structure and ground state.", "The crystal's relaxation moved far from the starting structure."]}, "run_times": {"this_property": ["Our DFT code, r²SCAN single point with density of states (16 atoms, 196 k-points, 1,008-point k-mesh for the density of states): 2.0 min on 16 vCPUs (AMD EPYC)."]}}